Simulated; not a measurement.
{"series": "Binding of C₃H₄N₂, to give M(II) with 1 × imidazole, at a net charge of +2", "what_changes": "the element M", "about": "These values are gathered from the members' own records, and the series may have further members that aren't given here. A pair of members is compared in the methods that have both. The methods disagree on it if two put it in opposite orders, each by more than any stated margin, and it's otherwise too close to tell if one is within that margin. Signs are counted likewise. A percentage is null where the mean size is within the margin. Agreement between methods doesn't show that they're right.", "quantities": [{"quantity": "log₁₀ K of binding, with 12 outer waters", "methods_and_checks": ["Single points in def2-TZVPD and SMD water, with any CCSD(T) in a local approximation (DLPNO) and near its basis limit, on B3LYP-D4's structures and vibrations of the lowest forms that a learned potential proposed, at 25 °C. Any CCSD(T) has ωB97M-V's outer waters. All methods share their arrangements, which scatter by about 6 kJ/mol a solute, so small differences between members may be chance. Against 553 binding constants that were measured, or follow from measured constants, ωB97M-V's values with 12 outer waters were 2.5 powers of ten off on average (50% of their mean size), with a mean error of +1.8. The other methods' average misses were: PBE0-D3(BJ) 3.3, r²SCAN-D4 2.9, CCSD(T) 2.5 (on 131). Between like-charged cases that differ only in the ion or the ligand, the 2741 changes were off by 67% of their measured mean size, and 92% of the 1754 of a power of ten or more had the right sign. Within one oxidation state, the 2708 changes were off by 67% of their measured mean size, and 92% of the 1736 of a power of ten or more had the right sign. The check of ωB97M-V, whose marks were 2 powers of ten, 50% and 85%, was missed."], "members": [{"member": "Mn", "note": "[Mn(H₂O)₆]²⁺ + C₃H₄N₂ ⇌ [Mn(C₃H₄N₂)(H₂O)₅]²⁺ + H₂O.", "ωB97M-V": 2.0, "PBE0-D3(BJ)": 2.2, "r²SCAN-D4": 2.0}, {"member": "Fe", "note": "[Fe(H₂O)₆]²⁺ + C₃H₄N₂ ⇌ [Fe(C₃H₄N₂)(H₂O)₅]²⁺ + H₂O.", "ωB97M-V": 4.6, "PBE0-D3(BJ)": 3.9, "r²SCAN-D4": 4.5}, {"member": "Co", "note": "[Co(H₂O)₆]²⁺ + C₃H₄N₂ ⇌ [Co(C₃H₄N₂)(H₂O)₅]²⁺ + H₂O.", "ωB97M-V": 4.2, "PBE0-D3(BJ)": 4.6, "r²SCAN-D4": 4.3}, {"member": "Ni", "note": "[Ni(H₂O)₆]²⁺ + C₃H₄N₂ ⇌ [Ni(C₃H₄N₂)(H₂O)₅]²⁺ + H₂O.", "ωB97M-V": 5.4, "PBE0-D3(BJ)": 4.7, "r²SCAN-D4": 4.7}, {"member": "Cu", "note": "[Cu(H₂O)₆]²⁺ + C₃H₄N₂ ⇌ [Cu(C₃H₄N₂)(H₂O)₄]²⁺ + 2 H₂O.", "ωB97M-V": 5.6, "PBE0-D3(BJ)": 7.6, "r²SCAN-D4": 6.2}, {"member": "Zn", "note": "[Zn(H₂O)₆]²⁺ + C₃H₄N₂ ⇌ [Zn(C₃H₄N₂)(H₂O)₅]²⁺ + H₂O.", "ωB97M-V": 4.3, "PBE0-D3(BJ)": 3.7, "r²SCAN-D4": 3.5, "CCSD(T)": 4.5}, {"member": "Ru", "note": "[Ru(H₂O)₆]²⁺ + C₃H₄N₂ ⇌ [Ru(C₃H₄N₂)(H₂O)₅]²⁺ + H₂O. Its record lists a doubt.", "ωB97M-V": 9.8, "PBE0-D3(BJ)": 10.9, "r²SCAN-D4": 11.1, "CCSD(T)": 10.7}, {"member": "Pd", "note": "[Pd(H₂O)₄]²⁺ + C₃H₄N₂ ⇌ [Pd(C₃H₄N₂)(H₂O)₃]²⁺ + H₂O. Its record lists a doubt.", "ωB97M-V": 11.6, "PBE0-D3(BJ)": 12.7, "r²SCAN-D4": 11.8, "CCSD(T)": 12.8}, {"member": "Cd", "note": "[Cd(H₂O)₇]²⁺ + C₃H₄N₂ ⇌ [Cd(C₃H₄N₂)(H₂O)₅]²⁺ + 2 H₂O.", "ωB97M-V": 4.4, "PBE0-D3(BJ)": 7.1, "r²SCAN-D4": 4.8, "CCSD(T)": 5.5}, {"member": "Sn", "note": "[Sn(H₂O)₅]²⁺ + C₃H₄N₂ ⇌ [Sn(C₃H₄N₂)(H₂O)₃]²⁺ + 2 H₂O.", "ωB97M-V": 1.9, "PBE0-D3(BJ)": 3.1, "r²SCAN-D4": 1.9, "CCSD(T)": 3.4}, {"member": "Pt", "note": "[Pt(H₂O)₄]²⁺ + C₃H₄N₂ ⇌ [Pt(C₃H₄N₂)(H₂O)₃]²⁺ + H₂O.", "ωB97M-V": 11.2, "PBE0-D3(BJ)": 11.7, "r²SCAN-D4": 11.7, "CCSD(T)": 12.5}, {"member": "Hg", "note": "[Hg(H₂O)₆]²⁺ + C₃H₄N₂ ⇌ [Hg(C₃H₄N₂)(H₂O)₅]²⁺ + H₂O.", "ωB97M-V": 7.3, "PBE0-D3(BJ)": 7.2, "r²SCAN-D4": 6.4, "CCSD(T)": 9.1}, {"member": "Pb", "note": "[Pb(H₂O)₆]²⁺ + C₃H₄N₂ ⇌ [Pb(C₃H₄N₂)(H₂O)₃]²⁺ + 3 H₂O.", "ωB97M-V": 3.4, "PBE0-D3(BJ)": 3.0, "r²SCAN-D4": 2.7}], "agreement": {"margin": 0.5, "all methods": {"on_each_member's_sign": {"agree": 13, "disagree": 0}, "on_each_pair's_order": {"agree": 62, "disagree": 1, "too_close_to_tell": 15}}, "PBE0-D3(BJ) against ωB97M-V": {"on_each_member's_sign": {"agree": 13, "disagree": 0}, "on_each_pair's_order": {"agree": 63, "disagree": 1, "too_close_to_tell": 14}, "mean_difference": 0.515, "mean_absolute_difference_as_percent_of_the_mean_size": 15.5, "mean_absolute_difference_in_changes_between_members_as_percent_of_their_mean_size": 33.8}, "r²SCAN-D4 against ωB97M-V": {"on_each_member's_sign": {"agree": 13, "disagree": 0}, "on_each_pair's_order": {"agree": 65, "disagree": 0, "too_close_to_tell": 13}, "mean_difference": -0.00769, "mean_absolute_difference_as_percent_of_the_mean_size": 8.3, "mean_absolute_difference_in_changes_between_members_as_percent_of_their_mean_size": 20.3}, "CCSD(T) against ωB97M-V": {"on_each_member's_sign": {"agree": 7, "disagree": 0}, "on_each_pair's_order": {"agree": 19, "disagree": 0, "too_close_to_tell": 2}, "mean_difference": 1.14, "mean_absolute_difference_as_percent_of_the_mean_size": 15.8, "mean_absolute_difference_in_changes_between_members_as_percent_of_their_mean_size": 12.8}}}, {"quantity": "log₁₀ K of binding, with no outer waters", "methods_and_checks": ["Single points in def2-TZVPD and SMD water, with any CCSD(T) in a local approximation (DLPNO) and near its basis limit, on B3LYP-D4's structures and vibrations of the lowest forms that a learned potential proposed, at 25 °C. Each species' form was chosen by ωB97M-V, allowing for outer waters, and so needn't be its lowest without them, or in another method. Against 553 binding constants that were measured, or follow from measured constants, ωB97M-V's values with no outer waters were 9.3 powers of ten off on average (185% of their mean size), with a mean error of +9.3. The other methods' average misses were: PBE0-D3(BJ) 10.0, r²SCAN-D4 10.1, LC-ωPBE-D3(BJ) 10.4, CCSD(T) 9.1 (on 188). Between like-charged cases that differ only in the ion or the ligand, the 2741 changes were off by 121% of their measured mean size, and 93% of the 1754 of a power of ten or more had the right sign. Within one oxidation state, the 2708 changes were off by 120% of their measured mean size, and 93% of the 1736 of a power of ten or more had the right sign. The check of ωB97M-V, whose marks were 2 powers of ten, 50% and 85%, was missed."], "members": [{"member": "Mn", "note": "[Mn(H₂O)₆]²⁺ + C₃H₄N₂ ⇌ [Mn(C₃H₄N₂)(H₂O)₅]²⁺ + H₂O.", "ωB97M-V": 1.9, "PBE0-D3(BJ)": 2.4, "r²SCAN-D4": 1.8, "LC-ωPBE-D3(BJ)": 2.9}, {"member": "Fe", "note": "[Fe(H₂O)₆]²⁺ + C₃H₄N₂ ⇌ [Fe(C₃H₄N₂)(H₂O)₅]²⁺ + H₂O.", "ωB97M-V": 2.8, "PBE0-D3(BJ)": 3.3, "r²SCAN-D4": 2.8, "LC-ωPBE-D3(BJ)": 3.8}, {"member": "Co", "note": "[Co(H₂O)₆]²⁺ + C₃H₄N₂ ⇌ [Co(C₃H₄N₂)(H₂O)₅]²⁺ + H₂O.", "ωB97M-V": 3.7, "PBE0-D3(BJ)": 4.1, "r²SCAN-D4": 3.8, "LC-ωPBE-D3(BJ)": 4.9}, {"member": "Ni", "note": "[Ni(H₂O)₆]²⁺ + C₃H₄N₂ ⇌ [Ni(C₃H₄N₂)(H₂O)₅]²⁺ + H₂O.", "ωB97M-V": 5.5, "PBE0-D3(BJ)": 6.1, "r²SCAN-D4": 5.8, "LC-ωPBE-D3(BJ)": 7.0}, {"member": "Cu", "note": "[Cu(H₂O)₆]²⁺ + C₃H₄N₂ ⇌ [Cu(C₃H₄N₂)(H₂O)₄]²⁺ + 2 H₂O.", "ωB97M-V": 5.6, "PBE0-D3(BJ)": 6.9, "r²SCAN-D4": 6.1, "LC-ωPBE-D3(BJ)": 8.5}, {"member": "Zn", "note": "[Zn(H₂O)₆]²⁺ + C₃H₄N₂ ⇌ [Zn(C₃H₄N₂)(H₂O)₅]²⁺ + H₂O.", "ωB97M-V": 2.8, "PBE0-D3(BJ)": 3.2, "r²SCAN-D4": 2.6, "LC-ωPBE-D3(BJ)": 3.9, "CCSD(T)": 3.0}, {"member": "Ru", "note": "[Ru(H₂O)₆]²⁺ + C₃H₄N₂ ⇌ [Ru(C₃H₄N₂)(H₂O)₅]²⁺ + H₂O. Its record lists a doubt.", "ωB97M-V": 9.2, "PBE0-D3(BJ)": 11.2, "r²SCAN-D4": 11.5, "LC-ωPBE-D3(BJ)": 10.8, "CCSD(T)": 10.2}, {"member": "Pd", "note": "[Pd(H₂O)₄]²⁺ + C₃H₄N₂ ⇌ [Pd(C₃H₄N₂)(H₂O)₃]²⁺ + H₂O. Its record lists a doubt.", "ωB97M-V": 12.9, "PBE0-D3(BJ)": 14.2, "r²SCAN-D4": 13.9, "LC-ωPBE-D3(BJ)": 14.7, "CCSD(T)": 14.1}, {"member": "Cd", "note": "[Cd(H₂O)₇]²⁺ + C₃H₄N₂ ⇌ [Cd(C₃H₄N₂)(H₂O)₅]²⁺ + 2 H₂O.", "ωB97M-V": 4.7, "PBE0-D3(BJ)": 6.2, "r²SCAN-D4": 4.0, "LC-ωPBE-D3(BJ)": 7.0, "CCSD(T)": 5.8}, {"member": "Sn", "note": "[Sn(H₂O)₅]²⁺ + C₃H₄N₂ ⇌ [Sn(C₃H₄N₂)(H₂O)₃]²⁺ + 2 H₂O.", "ωB97M-V": 5.1, "PBE0-D3(BJ)": 5.6, "r²SCAN-D4": 4.6, "LC-ωPBE-D3(BJ)": 7.2, "CCSD(T)": 6.6}, {"member": "Pt", "note": "[Pt(H₂O)₄]²⁺ + C₃H₄N₂ ⇌ [Pt(C₃H₄N₂)(H₂O)₃]²⁺ + H₂O.", "ωB97M-V": 15.3, "PBE0-D3(BJ)": 16.7, "r²SCAN-D4": 16.4, "LC-ωPBE-D3(BJ)": 16.9, "CCSD(T)": 16.6}, {"member": "Hg", "note": "[Hg(H₂O)₆]²⁺ + C₃H₄N₂ ⇌ [Hg(C₃H₄N₂)(H₂O)₅]²⁺ + H₂O.", "ωB97M-V": 7.7, "PBE0-D3(BJ)": 8.8, "r²SCAN-D4": 7.9, "LC-ωPBE-D3(BJ)": 9.4, "CCSD(T)": 9.5}, {"member": "Pb", "note": "[Pb(H₂O)₆]²⁺ + C₃H₄N₂ ⇌ [Pb(C₃H₄N₂)(H₂O)₃]²⁺ + 3 H₂O.", "ωB97M-V": 3.3, "PBE0-D3(BJ)": 4.2, "r²SCAN-D4": 2.5, "LC-ωPBE-D3(BJ)": 5.5, "CCSD(T)": 4.6}], "agreement": {"margin": 0.5, "all methods": {"on_each_member's_sign": {"agree": 13, "disagree": 0}, "on_each_pair's_order": {"agree": 68, "disagree": 2, "too_close_to_tell": 8}}, "PBE0-D3(BJ) against ωB97M-V": {"on_each_member's_sign": {"agree": 13, "disagree": 0}, "on_each_pair's_order": {"agree": 69, "disagree": 0, "too_close_to_tell": 9}, "mean_difference": 0.954, "mean_absolute_difference_as_percent_of_the_mean_size": 15.4, "mean_absolute_difference_in_changes_between_members_as_percent_of_their_mean_size": 13.3}, "r²SCAN-D4 against ωB97M-V": {"on_each_member's_sign": {"agree": 13, "disagree": 0}, "on_each_pair's_order": {"agree": 69, "disagree": 0, "too_close_to_tell": 9}, "mean_difference": 0.246, "mean_absolute_difference_as_percent_of_the_mean_size": 9.7, "mean_absolute_difference_in_changes_between_members_as_percent_of_their_mean_size": 21.1}, "LC-ωPBE-D3(BJ) against ωB97M-V": {"on_each_member's_sign": {"agree": 13, "disagree": 0}, "on_each_pair's_order": {"agree": 69, "disagree": 0, "too_close_to_tell": 9}, "mean_difference": 1.69, "mean_absolute_difference_as_percent_of_the_mean_size": 27.3, "mean_absolute_difference_in_changes_between_members_as_percent_of_their_mean_size": 14.7}, "CCSD(T) against ωB97M-V": {"on_each_member's_sign": {"agree": 8, "disagree": 0}, "on_each_pair's_order": {"agree": 26, "disagree": 0, "too_close_to_tell": 2}, "mean_difference": 1.17, "mean_absolute_difference_as_percent_of_the_mean_size": 15.4, "mean_absolute_difference_in_changes_between_members_as_percent_of_their_mean_size": 9.5}}}, {"quantity": "the product's shortest bond from the centre to that ligand, in Å", "methods_and_checks": ["B3LYP-D4 in C-PCM water, with no outer waters. Each species' form was chosen by ωB97M-V, allowing for outer waters, and so needn't be its lowest without them, or in another method."], "members": [{"member": "Mn", "note": "In [Mn(C₃H₄N₂)(H₂O)₅]²⁺.", "B3LYP-D4": 2.171}, {"member": "Fe", "note": "In [Fe(C₃H₄N₂)(H₂O)₅]²⁺.", "B3LYP-D4": 2.109}, {"member": "Co", "note": "In [Co(C₃H₄N₂)(H₂O)₅]²⁺.", "B3LYP-D4": 2.065}, {"member": "Ni", "note": "In [Ni(C₃H₄N₂)(H₂O)₅]²⁺.", "B3LYP-D4": 2.034}, {"member": "Cu", "note": "In [Cu(C₃H₄N₂)(H₂O)₄]²⁺.", "B3LYP-D4": 1.955}, {"member": "Zn", "note": "In [Zn(C₃H₄N₂)(H₂O)₅]²⁺.", "B3LYP-D4": 2.046}, {"member": "Ru", "note": "In [Ru(C₃H₄N₂)(H₂O)₅]²⁺.", "B3LYP-D4": 2.039}, {"member": "Pd", "note": "In [Pd(C₃H₄N₂)(H₂O)₃]²⁺.", "B3LYP-D4": 1.974}, {"member": "Cd", "note": "In [Cd(C₃H₄N₂)(H₂O)₅]²⁺.", "B3LYP-D4": 2.234}, {"member": "Sn", "note": "In [Sn(C₃H₄N₂)(H₂O)₃]²⁺.", "B3LYP-D4": 2.252}, {"member": "Pt", "note": "In [Pt(C₃H₄N₂)(H₂O)₃]²⁺.", "B3LYP-D4": 1.989}, {"member": "Hg", "note": "In [Hg(C₃H₄N₂)(H₂O)₅]²⁺.", "B3LYP-D4": 2.128}, {"member": "Pb", "note": "In [Pb(C₃H₄N₂)(H₂O)₃]²⁺.", "B3LYP-D4": 2.414}]}]}